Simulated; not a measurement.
{"formula": "ThZn4Ga3", "space_group": "P4/mmm", "property": "relaxed structure and formation energy", "method": {"name": "r²SCAN", "program": "our DFT code", "known_error": "On alloys and other crystals with few anions or none in our tests, it missed measured formation enthalpies by 0.05 eV per atom and volumes by 1.5% on average. Its competing phases and elements may have used any of our builds. Put on one zero, their energies agreed within 0.13 meV per atom in nine of ten, but about one magnetic run in fifty ended in another state."}, "notes": ["A learned potential took the relaxation's first steps, and DFT finished it. No distortion of lower symmetry was looked for, except any that an order of spins or orbitals brings, so the crystal may be unstable against one.", "The values with spin–orbit coupling rest on a further run, with no atom moved. All the others leave it out. In our tests on ThN and ThTe, the coupling raised the formation energy by 0.01 eV per atom in our DFT code, but by 0.06 and 0.03 in VASP.", "The hull is built from a list of measured and predicted phases of these elements, in the same method. Most of those were relaxed by a learned potential and then loosely by DFT, which in a few left the potential's cell as it was.", "In our tests the cohesive energies of Th to Cm missed by up to 1 eV per atom.", "The states at the Fermi level are averaged over about 0.1 eV.", "A label such as Ga1 counts that element's sites, in the structure's order.", "The formation energy is relative to fcc Th, hcp Zn and α-Ga.", "Our list of phases has no other structure of this formula, so none was compared.", "Thorium has no stable isotope, so this crystal is radioactive."], "values": {"formation_energy_eV_per_atom": -0.318, "energy_above_hull_meV_per_atom": 0, "cohesive_energy_eV_per_atom": 2.86, "band_gap_eV": 0.0, "states_at_fermi_level_per_eV_per_atom": 0.2, "unenhanced_sommerfeld_coefficient_mJ_per_K2_per_mol_of_atoms": 0.46, "density_g_per_cm3": 8.09, "volume_Å3_per_atom": 18.04, "magnetic_order": "none", "formation_energy_with_spin_orbit_eV_per_atom": -0.317, "band_gap_with_spin_orbit_eV": 0.0, "states_at_fermi_level_with_spin_orbit_per_eV_per_atom": 0.19, "dimensions_of_bonding": 3, "is_polar": false, "nearest_neighbours_Å": {"Ga–Ga": 2.41, "Zn–Ga": 2.53, "Th–Ga": 3.26}, "neighbours": {"Th": "8 Ga at 3.26 Å and 8 Zn at 3.34 Å", "Zn": "4 Ga (2 at 2.53 and 2 at 2.54 Å), 5 Zn (1 at 2.75 and 4 at 3.03 Å) and 2 Th at 3.34 Å", "Ga1": "8 Zn at 2.54 Å [cube]", "Ga2": "1 Ga at 2.41 Å, 4 Zn at 2.53 Å and 4 Th at 3.26 Å"}, "lowest_mixture_of_other_formulas": [{"formula": "ThZn2Ga2", "space_group": "I4/mmm", "share_of_atoms": 0.486, "formation_energy_eV_per_atom": -0.484, "structure_is_from": "Alexandria"}, {"formula": "ThZn11", "space_group": "I4_1/amd", "share_of_atoms": 0.333, "formation_energy_eV_per_atom": -0.217, "structure_is_by_analogy": true}, {"formula": "Ga", "share_of_atoms": 0.181}], "energy_above_that_mixture_meV_per_atom": -11}, "structure": {"cell": {"a": 4.285, "c": 7.861}, "sites": [["Th", "1a", 0, 0, 0], ["Zn", "4i", 0, 0.5, 0.3253], ["Ga", "1b", 0, 0, 0.5], ["Ga", "2h", 0.5, 0.5, 0.1536]], "relaxed_in": "r²SCAN", "before_relaxation": {"source": "a calculated one from the Alexandria database", "space_group": "P4/mmm", "cell": {"a": 4.321, "c": 7.972}, "sites": [["Th", "1a", 0, 0, 0], ["Zn", "4i", 0, 0.5, 0.3236], ["Ga", "1b", 0, 0, 0.5], ["Ga", "2h", 0.5, 0.5, 0.1518]]}}, "notes_on_the_results": {"notes": ["The relaxed crystal is itself among the listed phases, one from Alexandria.", "No lower state came from starting with parallel or opposed spins."]}, "run_times": {"relaxation_and_ground_state": ["The learned potential PET-MAD, first guess at the structure, which DFT may not use (8 atoms): 10 s on 4 vCPUs (AMD EPYC).", "Our DFT code, r²SCAN single point, 10 runs: from 9 s (8 atoms, 216 k-points, light settings) to 29 s (16 atoms, 128 k-points, spin-polarised, light settings) on 4 vCPUs (Intel Xeon), summing to 3.0 min.", "Our DFT code, r²SCAN single point (16 atoms, 108 k-points, spin-polarised, light settings): 15 s on 16 vCPUs (Intel Xeon).", "Our DFT code, r²SCAN relaxation (8 atoms, 294 k-points, 5 steps): 24 s on 4 vCPUs (Intel Xeon).", "Our DFT code, r²SCAN relaxation (8 atoms, 576 k-points, 4 steps): 13 s on 16 vCPUs (Intel Xeon).", "Our DFT code, r²SCAN single point with band energies (8 atoms, 294 k-points, bands at 160 k-points): 22 s on 4 vCPUs (Intel Xeon).", "Our DFT code, r²SCAN single point with density of states (8 atoms, 128 k-points, 1,024-point k-mesh for the density of states): 22 s on 4 vCPUs (Intel Xeon).", "Our DFT code, r²SCAN+SOC single point with density of states (8 atoms, 128 k-points, 1,024-point k-mesh for the density of states): 20 s on 16 vCPUs (Intel Xeon).", "Together these used 30 vCPU-minutes."]}}